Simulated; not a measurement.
{"material": "amorphous Ni₈₄P₁₆", "nominal_atomic_percent": {"Ni": 84, "P": 16}, "how_its_cells_were_made": "The learned potential PET-MAD-S 1.6 cooled 6 melts of about 100 atoms (starting temperature 1500 to 1700 K) at 17 to 18 K/ps, with its pressure corrected to DFT's, to 45% of their starting temperature, and then to 300 K in a few ps. VASP, in r²SCAN at one k-point, with collinear spin from a ferromagnetic start, then relaxed each glass's atoms and volume at 0 K. So fast a quench leaves more disorder than a real glass has, and the composition may really crystallise or unmix.", "cell": "Number 3 of 6. One cell's values scatter about the glass's.", "atoms_in_the_cell": {"Ni": 84, "P": 16}, "structure": {"method": "A learned potential's quench, relaxed in r²SCAN by VASP.", "cubic_cell_side_angstrom": 10.247, "positions_angstrom": {"Ni": [[9.03, 2.58, 1.28], [3.28, 1.56, 9.73], [7.21, 9.25, 5.05], [1.42, 10.21, 10.0], [7.89, 9.38, 8.99], [3.89, 8.41, 2.88], [6.18, 6.48, 3.62], [1.0, 6.63, 9.89], [9.97, 6.34, 4.37], [5.31, 4.51, 7.95], [9.47, 4.46, 2.72], [2.9, 5.61, 7.9], [6.1, 0.78, 3.99], [8.61, 7.12, 9.84], [1.53, 1.66, 8.21], [1.84, 6.99, 3.32], [8.11, 1.44, 5.33], [4.55, 2.2, 5.18], [5.54, 4.16, 4.22], [4.88, 2.34, 2.61], [1.11, 2.16, 0.52], [9.74, 9.07, 5.39], [4.86, 4.91, 2.01], [3.6, 5.48, 10.24], [9.34, 0.62, 10.22], [7.36, 6.03, 7.91], [8.64, 10.18, 3.47], [7.34, 0.83, 1.76], [6.59, 3.28, 1.07], [4.98, 7.28, 0.99], [3.09, 3.26, 1.32], [9.41, 5.48, 6.45], [4.01, 4.36, 6.03], [3.36, 3.2, 7.91], [3.74, 9.51, 0.6], [10.01, 10.17, 7.93], [0.3, 0.46, 2.11], [1.28, 7.63, 5.91], [7.32, 2.81, 3.37], [6.3, 8.81, 2.9], [5.4, 1.24, 0.35], [5.94, 0.5, 6.43], [2.13, 2.55, 5.88], [1.3, 8.53, 1.38], [5.52, 2.07, 8.25], [1.88, 5.31, 5.61], [3.16, 3.81, 3.76], [1.86, 4.03, 9.55], [9.85, 6.71, 1.82], [1.64, 5.16, 1.62], [6.5, 8.37, 7.21], [1.37, 8.41, 8.17], [10.06, 1.9, 6.7], [3.94, 6.08, 4.33], [7.24, 6.94, 1.53], [3.77, 8.55, 7.01], [6.66, 3.25, 6.27], [7.37, 3.67, 8.88], [2.78, 0.92, 2.03], [0.47, 1.03, 4.64], [8.77, 8.93, 1.33], [3.23, 7.69, 9.4], [9.72, 2.7, 9.02], [7.85, 1.44, 7.83], [5.22, 9.82, 8.7], [9.32, 7.72, 7.51], [1.8, 9.46, 3.87], [4.97, 6.77, 8.14], [4.73, 3.48, 9.96], [7.85, 4.91, 4.64], [6.13, 5.52, 10.04], [1.69, 10.13, 6.38], [3.99, 10.11, 4.94], [8.29, 4.96, 0.64], [9.98, 3.56, 4.95], [5.28, 7.99, 5.16], [3.7, 0.96, 7.16], [8.29, 7.72, 3.5], [5.87, 5.8, 6.02], [6.31, 9.22, 0.59], [1.15, 2.71, 2.91], [0.94, 3.97, 7.36], [9.52, 5.14, 8.81], [7.82, 7.04, 5.67]], "P": [[8.72, 3.54, 7.09], [3.13, 8.04, 4.96], [0.86, 6.25, 7.63], [3.04, 9.81, 8.66], [2.64, 1.42, 4.12], [8.19, 9.8, 6.82], [1.17, 4.82, 3.7], [7.46, 1.7, 9.96], [7.13, 4.87, 2.51], [4.97, 0.13, 2.21], [6.5, 7.65, 9.39], [0.04, 4.23, 0.44], [9.29, 2.02, 3.39], [10.21, 8.55, 3.14], [2.87, 7.07, 1.32], [10.05, 8.73, 9.75]]}}, "density": {"method": "The volume that VASP's r²SCAN gave after the learned potential's quench.", "known_error": "Against 31 measured amorphous metals it was 3% high on average, and its root-mean-square error in a change was 9%.", "g_per_cm3": 8.37}}